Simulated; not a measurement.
{"formula": "YPd2GeSi", "space_group": "P4/nmm", "property": "orbital make-up of the electronic states", "method": {"name": "r²SCAN, with Löwdin's projections of the states", "program": "our DFT code", "known_error": "In our tests on 61 crystals, our DFT code and VASP agreed within 0.05 eV on a centre and 1 point on a share nine times in ten, but another choice of orbitals often changes a share by 10 to 60% of itself, and typically moves a centre by 0.1 eV, or by 0.3 for an early metal's d and 0.7 for a metal's p."}, "notes": ["Our DFT code projects the states on free atoms' orbitals, made orthogonal by Löwdin's method, and our own script averages over energy, so counts and shares are approximate.", "A shell's centre is the mean energy of the middle 80% of its filled states, over all its element's atoms, and its marks are the means around their 10% and 90% points. Its count includes its share of the bonds, so a formally empty shell has one too.", "Energies are from the Fermi level, and states are counted down to −12 eV, or −17 for Y 4d, Ge 4s, Ge 4p and Si 3p. A shell may have gaps between its marks, so its centre is a mean and needn't be a level. Weight in a distant band can pull a mark far out, and the centre too.", "Densities of states are of both spins, and are converged to about 5%, except beside narrow peaks and in dips. Those at the Fermi level are averaged over about 0.1 eV, so beside a steep edge they take in its tail.", "The rest of the states lies in shells that aren't named, such as most elements' outer s, or in no orbital, as between the atoms. Most metals' empty p shells aren't projected on, so their neighbours' counts and shares take in part of that weight.", "The d shell of Y is wide enough to take in part of the neighbours' states, so its weight in the filled states and at the Fermi level can be too high."], "structure": {"origin_choice": 2, "cell": {"a": 4.161, "c": 10.236}, "sites": [["Y", "2c", 0.25, 0.25, 0.2452], ["Pd", "2a", 0.75, 0.25, 0], ["Pd", "2c", 0.25, 0.25, 0.6423], ["Ge", "2b", 0.75, 0.25, 0.5], ["Si", "2c", 0.25, 0.25, 0.872]], "relaxed_in": "r²SCAN", "starting_structure": "a calculated one from the Open Quantum Materials Database"}, "values": {"filled_shells": {"Y 4d": {"electrons_per_atom": 2.0, "centre_eV": -2.55, "lower_mark_eV": -7.5, "upper_mark_eV": -0.3}, "Pd 4d": {"electrons_per_atom": 9.2, "centre_eV": -4.04, "lower_mark_eV": -5.7, "upper_mark_eV": -2.2}, "Ge 4s": {"electrons_per_atom": 1.4, "centre_eV": -8.89, "lower_mark_eV": -11.5, "upper_mark_eV": -2.2}, "Ge 4p": {"electrons_per_atom": 2.8, "centre_eV": -3.68, "lower_mark_eV": -7.6, "upper_mark_eV": -0.8}, "Si 3p": {"electrons_per_atom": 2.9, "centre_eV": -3.5, "lower_mark_eV": -5.7, "upper_mark_eV": -0.5}}, "states_at_the_fermi_level_per_eV_per_atom": 0.49, "mean_states_per_eV_per_atom_in_ranges_from_the_fermi_level": {"−1.5 to 0 eV": 0.5, "−0.3 to 0 eV": 0.48, "0 to 0.3 eV": 0.44, "0 to 1.5 eV": 0.38}, "shares_at_the_fermi_level_percent": {"Y 4d": 30, "Pd 4d": 23, "Si 3p": 23, "Ge 4p": 12, "Ge 4s": 3, "the rest": 8}, "states_at_the_fermi_level_per_eV_per_atom_of_its_element": {"Y 4d": 0.73, "Pd 4d": 0.29, "Ge 4s": 0.084, "Ge 4p": 0.3, "Si 3p": 0.55}}, "ground_state": {"method": "r²SCAN", "program": "our DFT code", "energy_above_hull_meV_per_atom": 44, "magnetic_order": "none"}, "notes_on_the_results": {"notes": ["Within 1.5 eV of the Fermi level the density of states, per eV and atom and averaged over about 0.1 eV, is highest (0.59) at −0.55 eV. Within 1.5 eV of the Fermi level it is lowest (0.21) at the upper end of that range.", "The remaining notes are on the crystal's structure and ground state.", "The crystal lies 44 meV per atom above another structure of this formula, one built by analogy with a form of CePd₂GeSi, in space group I4mm."]}, "run_times": {"this_property": ["Our DFT code, r²SCAN single point with density of states (10 atoms, 324 k-points, 1,792-point k-mesh for the density of states): 15 s on 16 vCPUs (AMD EPYC)."]}}